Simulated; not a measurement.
{"subject": "Diffusion of Ti along the Σ5 (210)[001] symmetric tilt boundary of Mo (bcc)", "series": ["Solutes and the host's own atoms diffusing along the Σ5 (210)[001] symmetric tilt boundary of Mo (bcc), in which the moving element changes", "Diffusion of Ti along grain boundaries of Mo (bcc), in which the boundary changes", "Diffusion of Ti along the Σ5 (210)[001] symmetric tilt boundary of metals, in which the host changes"], "method": "Plane-wave PAW r²SCAN, at a cutoff of 450 eV, with no spin–orbit coupling, zero-point energy, tunnelling or entropy. The periodic cell has 146 sites and one defect, 7.0 Å from its images. Its size is fixed, as are the atoms at its second boundary, 13.1 Å away. The perfect crystal's cell has 128 sites, and meshes that are about as dense. A learned potential proposed the defect's forms and the hops between them, some of several atoms at once, within about 4.5 Å of the boundary. An optimiser of ours then relaxed on r²SCAN's forces the forms that might be lowest, and the forms and saddles of the lowest routes, aiming at 0.03 eV/Å, on 4 k-points and with a Gaussian smearing of 0.25 eV. Those runs had no spin. It passed by those of the host's hops that the potential, corrected by the case's DFT results, put about 0.3 eV or more under their route's top. For some lesser hop it found only a path that stays under the route's top, and no saddle. Hops in which atoms pass from site to site in a ring round the cell were left out. Each relaxed hop was traced from end to end, in steps that move no atom by more than about 1 Å, so a short one may have no points but its ends and its top. No frequencies were calculated. Each energy is a single point on 24 k-points, with a search for lower electronic states, extrapolated from a smearing of 0.15 eV. There the program solves a few k-points and interpolates to the rest, and the search's trials take a coarser mesh. The other methods are such single points on r²SCAN's deciding structures, on 24 k-points, scaled to their own volume of Mo: PBEsol (330 eV, lengths × 0.9932) and RPBE (330 eV, lengths × 1.008). Lengths, charges and moments are r²SCAN's. A route is a chain of hops that carries Ti on without end, at least partly along the named direction, and its migration barrier is its highest point over that defect's lowest form. A guest and its vacancy or extra atom travel together, within about half the cell's width, so routes on which they part are left out. Each activation energy counts from the lowest state in its own cell, so where the boundary binds the mover it can have a higher one than the crystal and still carry more. An activation energy adds the cost of forming that defect from the lowest state of Ti in the same cell, with the host's atoms taken from or given to the perfect crystal.", "known_errors": "In random cases without a gap, a second search, twice as hard and on another potential, changed the easiest direction's value by 0.03 eV on average (2% of the mean value), and by over 0.1 eV in 4 of 32, and the other direction's by 0.02 eV on average (1% of the mean value), and by over 0.1 eV in 3 of 32. In tests, mostly of metals' grain boundaries, a new search in a cell of about twice the area changed the easiest direction's value by 0.15 eV on average (8% of the mean value), and by over 0.1 eV in 7 of 12, and the other direction's by 0.13 eV on average (6% of the mean value), and by over 0.1 eV in 3 of 11. One ordered boundary or interface at 0 K isn't a real one, which is more disordered and has many routes.", "lab_check": "This sort missed its lab check, of activation energies in metals. Differences between guests in one metal were off by 0.41 eV, or 148% of their measured size. Differences between metals' self-diffusion were off by 0.50 eV, or 54% of their measured size. Most guests' measurements are of the triple product, which includes segregation, and were compared with the route's top over the guest in the perfect crystal. The median of three of our higher-energy boundaries stood for a polycrystal. Each was taken in its easiest direction, though a real polycrystal needs the harder ones too.", "clean_boundary": {"method": "r²SCAN", "crystal": "bcc", "sigma": 5, "disorientation_deg": 36.87, "energy_J_m2": 2.16, "excess_volume_A": 0.24, "work_of_separation_J_m2": 4.6, "roomiest_hole_radius_A": 2.07, "roomiest_hole_radius_in_the_bulk_A": 1.76, "repeat_in_coincidence_cells": 4, "found_by": "A search of 8,089 trials on interatomic potentials, ranked by the learned PET-MAD, varied the grains' slide, the boundary's number of atoms and its repeat, at the crystal's composition. r²SCAN relaxed the lowest candidates, and this is the lowest of those that ended soundly, or the simplest that ties with it. Another form lies within 3% of its energy."}, "doubts": ["Some of these results are doubtful; see the notes after them."], "in_the_perfect_crystal": [{"defect": "Ti on a site", "searched": {"PET-MAD": {"starts": 5, "forms": 1}, "r²SCAN": {"forms": 1}}, "forms": [{"form": "A", "Ti": {"neighbours_A": {"Mo": [2.74, 2.74, 2.74, 2.74, 2.74, 2.74, 2.74, 2.74, 3.14, 3.14, 3.14, 3.14, 3.14, 3.14]}, "next_atom_beyond_those_A": 4.46, "Voronoi_volume_A3": 15.8, "from_the_nearest_Mo_site_A": 0.0, "Bader_charge_e": 1.2}, "over_the_lowest_form_eV": {"r²SCAN": 0.0}}], "lowest_form_over_the_lowest_state_of_Ti_here_eV": {"r²SCAN": 0.0, "PBEsol": 0.0, "RPBE": 0.0}}, {"defect": "Ti in place of Mo, with one Mo vacancy", "searched": {"PET-MAD": {"starts": 25, "forms": 8, "paths": 19}, "r²SCAN": {"forms": 7, "paths": 3}}, "forms": [{"form": "A", "Ti": {"neighbours_A": {"Mo": [2.74, 2.74, 2.74, 2.74, 2.74, 2.74, 2.75, 2.75, 3.14, 3.14, 3.14, 3.14, 3.15, 3.15]}, "next_atom_beyond_those_A": 4.46, "Voronoi_volume_A3": 15.8, "from_the_nearest_Mo_site_A": 0.0, "Bader_charge_e": 1.21}, "emptiest_Mo_site_before_it_was_emptied": {"neighbours_A": {"Mo": [2.73, 2.73, 2.73, 2.73, 2.73, 2.73, 2.73, 2.73, 3.15, 3.15, 3.15, 3.15, 3.15, 3.15]}, "next_atom_beyond_those_A": 4.46, "Voronoi_volume_A3": 15.6}, "nearest_atom_to_that_site_now_A": 2.71, "Ti_to_that_A": 6.86, "over_the_lowest_form_eV": {"r²SCAN": 0.0}}, {"form": "B", "Ti": {"neighbours_A": {"Mo": [2.74, 2.74, 2.74, 2.74, 2.74, 2.74, 2.74, 2.74, 3.14, 3.14, 3.14, 3.14, 3.17, 3.17]}, "next_atom_beyond_those_A": 4.46, "Voronoi_volume_A3": 15.8, "from_the_nearest_Mo_site_A": 0.0, "Bader_charge_e": 1.19}, "emptiest_Mo_site_before_it_was_emptied": {"neighbours_A": {"Mo": [2.73, 2.73, 2.73, 2.73, 2.73, 2.73, 2.73, 2.73, 3.15, 3.15, 3.15, 3.15, 3.15, 3.15]}, "next_atom_beyond_those_A": 4.46, "Voronoi_volume_A3": 15.6}, "nearest_atom_to_that_site_now_A": 2.71, "Ti_to_that_A": 6.3, "over_the_lowest_form_eV": {"r²SCAN": 0.02}}, {"form": "C", "Ti": {"neighbours_A": {"Mo": [2.74, 2.74, 2.74, 2.74, 2.74, 2.74, 2.75, 2.75, 3.13, 3.13, 3.13, 3.13, 3.15, 3.15]}, "next_atom_beyond_those_A": 4.45, "Voronoi_volume_A3": 15.8, "from_the_nearest_Mo_site_A": 0.01, "Bader_charge_e": 1.21}, "emptiest_Mo_site_before_it_was_emptied": {"neighbours_A": {"Mo": [2.73, 2.73, 2.73, 2.73, 2.73, 2.73, 2.73, 2.73, 3.15, 3.15, 3.15, 3.15, 3.15, 3.15]}, "next_atom_beyond_those_A": 4.46, "Voronoi_volume_A3": 15.6}, "nearest_atom_to_that_site_now_A": 2.7, "Ti_to_that_A": 4.45, "over_the_lowest_form_eV": {"r²SCAN": 0.05}}, {"form": "D", "Ti": {"neighbours_A": {"Mo": [2.72, 2.72, 2.72, 2.76, 2.76, 2.76, 2.82, 3.09, 3.09, 3.09, 3.18, 3.18, 3.18]}, "next_atom_beyond_those_A": 4.36, "Voronoi_volume_A3": 17.5, "from_the_nearest_Mo_site_A": 0.09, "Bader_charge_e": 1.21}, "emptiest_Mo_site_before_it_was_emptied": {"neighbours_A": {"Mo": [2.73, 2.73, 2.73, 2.73, 2.73, 2.73, 2.73, 2.73, 3.15, 3.15, 3.15, 3.15, 3.15, 3.15]}, "next_atom_beyond_those_A": 4.46, "Voronoi_volume_A3": 15.6}, "nearest_atom_to_that_site_now_A": 2.64, "Ti_to_that_A": 2.64, "over_the_lowest_form_eV": {"r²SCAN": 0.14}}], "lowest_form_over_the_lowest_state_of_Ti_here_eV": {"r²SCAN": 3.07, "PBEsol": 2.99, "RPBE": 2.77}, "main_hops": [{"hop": 1, "between_forms": ["D", "D"], "atoms_that_move_A": [["Ti", 2.55]], "Ti_at_the_top": {"neighbours_A": {"Mo": [2.69, 2.69, 2.69, 2.69, 2.69, 2.69]}, "next_atom_beyond_those_A": 3.38, "Voronoi_volume_A3": 19.6, "Bader_charge_e": 1.18}, "top_over_its_two_ends_eV": {"r²SCAN": [1.12, 1.12]}, "top_over_the_lowest_form_eV": {"r²SCAN": 1.26}}, {"hop": 2, "between_forms": ["C", "D"], "atoms_that_move_A": [["Mo", 2.68]], "Mo_at_the_top": {"neighbours_A": {"Mo": [2.65, 2.65, 2.66, 2.69, 2.69, 2.7]}, "next_atom_beyond_those_A": 3.22, "Voronoi_volume_A3": 19.3, "Bader_charge_e": 0.09}, "top_over_its_two_ends_eV": {"r²SCAN": [1.44, 1.35]}, "top_over_the_lowest_form_eV": {"r²SCAN": 1.49}}], "lowest_route_in_any_direction": {"hops_in_a_repeat": 7, "repeat_A": 2.74, "highest_hop": 2, "migration_barrier_eV": {"r²SCAN": 1.49, "PBEsol": 1.4, "RPBE": 1.32}}}, {"defect": "Ti as an interstitial, or on a site beside an interstitial Mo atom", "not_calculated": "The learned potential put this defect's forms, and any routes that it found, over 1 eV above another's."}], "at_the_boundary": [{"defect": "Ti on a site", "searched": {"PET-MAD": {"starts": 43, "forms": 27}, "r²SCAN": {"forms": 9}}, "forms": [{"form": "A", "Ti": {"height_A": 3.65, "neighbours_A": {"Mo": [2.73, 2.73, 2.74, 2.74, 2.78, 2.8, 2.84, 2.87, 3.04, 3.1, 3.14, 3.14, 3.16, 3.18]}, "next_atom_beyond_those_A": 4.37, "Voronoi_volume_A3": 16.2, "from_the_nearest_Mo_site_A": 0.01, "Bader_charge_e": 1.23}, "over_the_lowest_form_eV": {"r²SCAN": 0.0}}, {"form": "B", "Ti": {"height_A": 1.42, "neighbours_A": {"Mo": [2.72, 2.73, 2.74, 2.8, 2.81, 2.9, 2.91, 3.16, 3.18, 3.25, 3.28, 3.29, 3.3, 3.32]}, "next_atom_beyond_those_A": 3.62, "Voronoi_volume_A3": 17.9, "from_the_nearest_Mo_site_A": 0.07, "Bader_charge_e": 1.23}, "over_the_lowest_form_eV": {"r²SCAN": 0.05}}], "lowest_form_over_the_lowest_state_of_Ti_here_eV": {"r²SCAN": 0.0, "PBEsol": 0.0, "RPBE": 0.0}}, {"defect": "Ti in place of Mo, with one Mo vacancy", "searched": {"PET-MAD": {"starts": 329, "forms": 378, "paths": 396}, "r²SCAN": {"forms": 39, "paths": 12, "further_tops_looked_at": 8}}, "forms": [{"form": "A", "Ti": {"height_A": 1.23, "neighbours_A": {"Mo": [2.74, 2.82, 2.83, 2.84, 2.99, 3.02, 3.07, 3.14, 3.15, 3.16, 3.21, 3.25, 3.28, 3.37, 3.41]}, "next_atom_beyond_those_A": 3.92, "Voronoi_volume_A3": 18.8, "from_the_nearest_Mo_site_A": 0.24, "Bader_charge_e": 1.25}, "emptiest_Mo_site_before_it_was_emptied": {"height_A": 0.29, "neighbours_A": {"Mo": [2.51, 2.57, 2.59, 2.64, 2.72, 2.76, 2.78, 2.94, 3.03]}, "next_atom_beyond_those_A": 3.26, "Voronoi_volume_A3": 15.8}, "nearest_atom_to_that_site_now_A": 1.53, "Ti_to_that_A": 4.12, "host_atoms_well_off_their_sites": 2, "over_the_lowest_form_eV": {"r²SCAN": 0.0}}, {"form": "B", "Ti": {"height_A": 3.63, "neighbours_A": {"Mo": [2.71, 2.71, 2.72, 2.74, 2.78, 2.8, 2.88, 2.91, 3.03, 3.07, 3.14, 3.15, 3.15, 3.19]}, "next_atom_beyond_those_A": 4.34, "Voronoi_volume_A3": 16.2, "from_the_nearest_Mo_site_A": 0.1, "Bader_charge_e": 1.23}, "emptiest_Mo_site_before_it_was_emptied": {"height_A": 0.29, "neighbours_A": {"Mo": [2.51, 2.57, 2.59, 2.64, 2.72, 2.76, 2.78, 2.94, 3.03]}, "next_atom_beyond_those_A": 3.26, "Voronoi_volume_A3": 15.8}, "nearest_atom_to_that_site_now_A": 1.55, "Ti_to_that_A": 6.69, "host_atoms_well_off_their_sites": 2, "over_the_lowest_form_eV": {"r²SCAN": 0.04}}, {"form": "C", "Ti": {"height_A": 0.09, "neighbours_A": {"Mo": [2.53, 2.65, 2.72, 2.82, 2.88, 2.97, 3.04, 3.11, 3.19]}, "next_atom_beyond_those_A": 3.25, "Voronoi_volume_A3": 18.4, "from_the_nearest_Mo_site_A": 1.11, "Bader_charge_e": 1.15}, "emptiest_Mo_site_before_it_was_emptied": {"height_A": 0.29, "neighbours_A": {"Mo": [2.51, 2.57, 2.59, 2.64, 2.72, 2.76, 2.78, 2.94, 3.03]}, "next_atom_beyond_those_A": 3.26, "Voronoi_volume_A3": 15.8}, "nearest_atom_to_that_site_now_A": 1.45, "Ti_to_that_A": 1.45, "host_atoms_well_off_their_sites": 1, "over_the_lowest_form_eV": {"r²SCAN": 0.16}}, {"form": "D", "Ti": {"height_A": 2.29, "neighbours_A": {"Mo": [2.54, 2.66, 2.73, 2.78, 2.8, 2.82, 2.85, 3.06, 3.09, 3.13, 3.14, 3.16]}, "next_atom_beyond_those_A": 3.67, "Voronoi_volume_A3": 16.8, "from_the_nearest_Mo_site_A": 0.21, "Bader_charge_e": 1.11}, "emptiest_Mo_site_before_it_was_emptied": {"height_A": 0.29, "neighbours_A": {"Mo": [2.51, 2.57, 2.59, 2.64, 2.72, 2.76, 2.78, 2.94, 3.03]}, "next_atom_beyond_those_A": 3.26, "Voronoi_volume_A3": 15.8}, "nearest_atom_to_that_site_now_A": 1.45, "Ti_to_that_A": 5.44, "host_atoms_well_off_their_sites": 2, "over_the_lowest_form_eV": {"r²SCAN": 0.38}}, {"form": "E", "Ti": {"height_A": 1.36, "neighbours_A": {"Mo": [2.71, 2.73, 2.74, 2.8, 2.93, 2.94, 3.15, 3.17, 3.22, 3.23, 3.29, 3.31, 3.35]}, "next_atom_beyond_those_A": 3.49, "Voronoi_volume_A3": 19.2, "from_the_nearest_Mo_site_A": 0.18, "Bader_charge_e": 1.22}, "emptiest_Mo_site_before_it_was_emptied": {"height_A": 2.48, "neighbours_A": {"Mo": [2.62, 2.63, 2.64, 2.64, 2.72, 2.72, 2.79, 2.8, 3.05, 3.08, 3.1, 3.13, 3.18]}, "next_atom_beyond_those_A": 4.33, "Voronoi_volume_A3": 15.2}, "nearest_atom_to_that_site_now_A": 2.48, "Ti_to_that_A": 2.76, "over_the_lowest_form_eV": {"r²SCAN": 1.51}}, {"form": "F", "Ti": {"height_A": 2.46, "neighbours_A": {"Mo": [2.6, 2.63, 2.64, 2.65, 2.78, 2.78, 2.78, 2.99, 3.07, 3.1, 3.12, 3.22]}, "next_atom_beyond_those_A": 4.32, "Voronoi_volume_A3": 17.1, "from_the_nearest_Mo_site_A": 0.08, "Bader_charge_e": 1.14}, "emptiest_Mo_site_before_it_was_emptied": {"height_A": 1.51, "neighbours_A": {"Mo": [2.69, 2.69, 2.76, 2.76, 2.79, 2.8, 2.83]}, "next_atom_beyond_those_A": 3.17, "Voronoi_volume_A3": 17.5}, "nearest_atom_to_that_site_now_A": 2.63, "Ti_to_that_A": 2.73, "over_the_lowest_form_eV": {"r²SCAN": 2.37}}], "lowest_form_over_the_lowest_state_of_Ti_here_eV": {"r²SCAN": 0.61, "PBEsol": 0.59, "RPBE": 0.47}, "main_hops": [{"hop": 1, "between_forms": ["one that isn't listed", "C"], "atoms_that_move_A": [["Mo", 2.53], ["Ti", 2.46], ["Mo", 1.69], ["Mo", 1.69], ["Mo", 1.6]], "Ti_at_the_top": {"height_A": 0.28, "neighbours_A": {"Mo": [2.5, 2.6, 2.64, 2.65, 2.78, 2.82, 2.84, 3.01]}, "next_atom_beyond_those_A": 3.23, "Voronoi_volume_A3": 17.2, "Bader_charge_e": 1.02}, "top_over_the_lowest_form_eV": {"r²SCAN": 1.95}}, {"hop": 2, "between_forms": ["one that isn't listed", "one that isn't listed"], "atoms_that_move_A": [["Ti", 2.67], ["Mo", 2.54], ["Mo", 1.16], ["Mo", 1.1], ["Mo", 0.94]], "Ti_at_the_top": {"height_A": 0.22, "neighbours_A": {"Mo": [2.48, 2.59, 2.64, 2.64, 2.83, 2.85, 2.85, 3.06, 3.23, 3.26]}, "next_atom_beyond_those_A": 3.62, "Voronoi_volume_A3": 17.3, "Bader_charge_e": 1.02}, "top_over_the_lowest_form_eV": {"r²SCAN": 1.95}}, {"hop": 3, "between_forms": ["one that isn't listed", "one that isn't listed"], "atoms_that_move_A": [["Mo", 3.05], ["Ti", 2.45], ["Mo", 1.77], ["Mo", 1.68], ["Mo", 1.63]], "Ti_at_the_top": {"height_A": 0.26, "neighbours_A": {"Mo": [2.5, 2.6, 2.64, 2.65, 2.79, 2.81, 2.85, 3.02]}, "next_atom_beyond_those_A": 3.23, "Voronoi_volume_A3": 17.2, "Bader_charge_e": 1.02}, "top_over_the_lowest_form_eV": {"r²SCAN": 1.96}}, {"hop": 4, "between_forms": ["D", "C"], "atoms_that_move_A": [["Ti", 2.68], ["Mo", 2.53], ["Mo", 1.11], ["Mo", 1.11], ["Mo", 1.04], ["Mo", 0.91]], "Ti_at_the_top": {"height_A": 0.27, "neighbours_A": {"Mo": [2.5, 2.6, 2.65, 2.65, 2.8, 2.82, 2.84, 3.02]}, "next_atom_beyond_those_A": 3.23, "Voronoi_volume_A3": 17.2, "Bader_charge_e": 1.02}, "top_over_its_two_ends_eV": {"r²SCAN": [1.58, 1.81]}, "top_over_the_lowest_form_eV": {"r²SCAN": 1.96}}, {"hop": 5, "between_forms": ["F", "E"], "atoms_that_move_A": [["Ti", 2.7]], "Ti_at_the_top": {"height_A": 2.14, "neighbours_A": {"Mo": [2.53, 2.62, 2.66, 2.68, 2.81, 2.83, 3.0]}, "next_atom_beyond_those_A": 3.29, "Voronoi_volume_A3": 19.8, "Bader_charge_e": 1.13}, "top_over_its_two_ends_eV": {"r²SCAN": [0.56, 1.42]}, "top_over_the_lowest_form_eV": {"r²SCAN": 2.93}}], "lowest_route_along_[001]": {"hops_in_a_repeat": 33, "repeat_A": {"[001]": 12.6, "[1-20]": 0.0}, "highest_hop": 4, "migration_barrier_eV": {"r²SCAN": 1.96, "PBEsol": 1.94, "RPBE": 1.86}}, "lowest_route_along_[1-20]": {"hops_in_a_repeat": 22, "repeat_A": {"[001]": 0.0, "[1-20]": 7.04}, "highest_hop": 5, "migration_barrier_eV": {"r²SCAN": 2.93, "PBEsol": 3.01, "RPBE": 2.8}}}, {"defect": "Ti as an interstitial, or on a site beside an interstitial Mo atom", "searched": {"PET-MAD": {"starts": 344, "forms": 180, "paths": 876}, "r²SCAN": {"forms": 21, "paths": 10, "further_tops_looked_at": 16}}, "forms": [{"form": "A", "Ti": {"height_A": 1.4, "neighbours_A": {"Mo": [2.65, 2.75, 2.8, 2.82, 2.85, 2.91, 3.01, 3.17, 3.29, 3.29, 3.29, 3.36, 3.38, 3.38, 3.41, 3.45]}, "next_atom_beyond_those_A": 4.25, "Voronoi_volume_A3": 18.3, "from_the_nearest_Mo_site_A": 0.1, "Bader_charge_e": 1.24}, "Mo_atom_farthest_off_a_site": {"height_A": 0.13, "neighbours_A": {"Mo": [2.3, 2.39, 2.56, 2.63, 2.76, 2.77]}, "next_atom_beyond_those_A": 2.99, "Voronoi_volume_A3": 15.6, "from_the_nearest_Mo_site_A": 1.7}, "Ti_to_that_A": 3.29, "host_atoms_well_off_their_sites": 1, "over_the_lowest_form_eV": {"r²SCAN": 0.0}}, {"form": "B", "Ti": {"height_A": 2.26, "neighbours_A": {"Mo": [2.74, 2.78, 2.78, 2.83, 2.83, 2.83, 2.84, 2.94, 2.97, 3.18, 3.2, 3.22, 3.22, 3.36, 3.37]}, "next_atom_beyond_those_A": 4.38, "Voronoi_volume_A3": 17.3, "from_the_nearest_Mo_site_A": 0.05, "Bader_charge_e": 1.26}, "Mo_atom_farthest_off_a_site": {"height_A": 0.12, "neighbours_A": {"Mo": [2.28, 2.46, 2.47, 2.64, 2.8], "Ti": [2.74]}, "next_atom_beyond_those_A": 3.06, "Voronoi_volume_A3": 15.6, "from_the_nearest_Mo_site_A": 1.67}, "Ti_to_that_A": 2.74, "host_atoms_well_off_their_sites": 1, "over_the_lowest_form_eV": {"r²SCAN": 0.02}}, {"form": "C", "Ti": {"height_A": 1.39, "neighbours_A": {"Mo": [2.65, 2.76, 2.81, 2.84, 2.84, 2.91, 3.01, 3.17, 3.25, 3.29, 3.3, 3.35, 3.37, 3.39, 3.41, 3.44]}, "next_atom_beyond_those_A": 4.26, "Voronoi_volume_A3": 18.3, "from_the_nearest_Mo_site_A": 0.07, "Bader_charge_e": 1.25}, "Mo_atom_farthest_off_a_site": {"height_A": 0.13, "neighbours_A": {"Mo": [2.3, 2.39, 2.57, 2.62, 2.76, 2.78]}, "next_atom_beyond_those_A": 2.99, "Voronoi_volume_A3": 15.6, "from_the_nearest_Mo_site_A": 1.65}, "Ti_to_that_A": 3.25, "host_atoms_well_off_their_sites": 1, "over_the_lowest_form_eV": {"r²SCAN": 0.03}}, {"form": "D", "Ti": {"height_A": 0.03, "neighbours_A": {"Mo": [2.2, 2.48, 2.48, 2.62, 2.82, 2.84]}, "next_atom_beyond_those_A": 3.03, "Voronoi_volume_A3": 15.5, "from_the_nearest_Mo_site_A": 1.49, "Bader_charge_e": 0.91}, "host_atoms_well_off_their_sites": 2, "over_the_lowest_form_eV": {"r²SCAN": 0.29}}, {"form": "E", "Ti": {"height_A": 1.05, "neighbours_A": {"Mo": [2.68, 2.69, 2.73, 2.74, 2.74, 2.76, 2.78, 3.0, 3.12, 3.12, 3.13, 3.15, 3.26, 3.37]}, "next_atom_beyond_those_A": 4.25, "Voronoi_volume_A3": 16.4, "from_the_nearest_Mo_site_A": 0.16, "Bader_charge_e": 1.16}, "Mo_atom_farthest_off_a_site": {"height_A": 0.14, "neighbours_A": {"Mo": [2.29, 2.4, 2.54, 2.63, 2.77, 2.77]}, "next_atom_beyond_those_A": 3.0, "Voronoi_volume_A3": 15.6, "from_the_nearest_Mo_site_A": 1.66}, "Ti_to_that_A": 3.12, "host_atoms_well_off_their_sites": 1, "over_the_lowest_form_eV": {"r²SCAN": 0.3}}, {"form": "F", "Ti": {"height_A": 0.14, "neighbours_A": {"Mo": [2.15]}, "next_atom_beyond_those_A": 2.59, "Voronoi_volume_A3": 15.7, "from_the_nearest_Mo_site_A": 1.42, "Bader_charge_e": 0.9}, "over_the_lowest_form_eV": {"r²SCAN": 0.34}}, {"form": "G", "Ti": {"height_A": 1.14, "neighbours_A": {"Mo": [2.38, 2.51, 2.55, 2.55, 2.59, 2.65, 2.67]}, "next_atom_beyond_those_A": 2.99, "Voronoi_volume_A3": 14.4, "from_the_nearest_Mo_site_A": 1.42, "Bader_charge_e": 0.91}, "host_atoms_well_off_their_sites": 4, "over_the_lowest_form_eV": {"r²SCAN": 0.95}}], "lowest_form_over_the_lowest_state_of_Ti_here_eV": {"r²SCAN": 2.04, "PBEsol": 2.06, "RPBE": 1.89}, "main_hops": [{"hop": 1, "between_forms": ["F", "one that isn't listed"], "atoms_that_move_A": [["Ti", 1.63]], "Ti_at_the_top": {"height_A": 0.11, "neighbours_A": {"Mo": [2.17, 2.53, 2.58, 2.6, 2.67, 2.92]}, "next_atom_beyond_those_A": 3.01, "Voronoi_volume_A3": 15.5, "Bader_charge_e": 0.91}, "top_over_the_lowest_form_eV": {"r²SCAN": 0.38}}, {"hop": 2, "between_forms": ["one that isn't listed", "one that isn't listed"], "atoms_that_move_A": [["Ti", 2.43], ["Mo", 1.3], ["Mo", 1.29], ["Mo", 1.25], ["Mo", 1.05], ["Mo", 0.98]], "Ti_at_the_top": {"height_A": 0.05, "neighbours_A": {"Mo": [2.2, 2.43, 2.61, 2.62, 2.64, 2.89]}, "next_atom_beyond_those_A": 3.0, "Voronoi_volume_A3": 15.2, "Bader_charge_e": 0.89}, "top_over_the_lowest_form_eV": {"r²SCAN": 0.43}}, {"hop": 3, "between_forms": ["F", "D"], "atoms_that_move_A": [["Ti", 1.62]], "Ti_at_the_top": {"height_A": 0.08, "neighbours_A": {"Mo": [2.19, 2.47, 2.6, 2.61, 2.66, 2.9]}, "next_atom_beyond_those_A": 3.0, "Voronoi_volume_A3": 15.3, "Bader_charge_e": 0.9}, "top_over_its_two_ends_eV": {"r²SCAN": [0.1, 0.15]}, "top_over_the_lowest_form_eV": {"r²SCAN": 0.44}}, {"hop": 4, "between_forms": ["E", "G"], "atoms_that_move_A": [["Mo", 1.81], ["Ti", 1.56], ["Mo", 0.85]], "Ti_at_the_top": {"height_A": 1.09, "neighbours_A": {"Mo": [2.49, 2.51, 2.51, 2.6, 2.71, 2.82, 2.84, 2.86, 3.01, 3.07]}, "next_atom_beyond_those_A": 3.36, "Voronoi_volume_A3": 15.4, "Bader_charge_e": 1.02}, "top_over_its_two_ends_eV": {"r²SCAN": [1.43, 0.77]}, "top_over_the_lowest_form_eV": {"r²SCAN": 1.72}}, {"hop": 5, "between_forms": ["E", "E"], "atoms_that_move_A": [["Mo", 2.77], ["Mo", 2.63], ["Mo", 2.58]], "Mo_at_the_top": {"height_A": 0.79, "neighbours_A": {"Mo": [2.36, 2.47, 2.52, 2.62, 2.8, 2.96]}, "next_atom_beyond_those_A": 3.03, "Voronoi_volume_A3": 15.8, "Bader_charge_e": -0.17}, "top_over_its_two_ends_eV": {"r²SCAN": [1.5, 1.5]}, "top_over_the_lowest_form_eV": {"r²SCAN": 1.8}}], "lowest_route_along_[001]": {"highest_hop": 3, "migration_barrier_eV": {"r²SCAN": 0.44, "PBEsol": 0.46, "RPBE": 0.55}}, "lowest_route_along_[1-20]": {"highest_hop": 5, "migration_barrier_eV": {"r²SCAN": 1.8, "PBEsol": 1.73, "RPBE": 1.7}}}], "result": {"in the perfect crystal": {"carried_in_r²SCAN_by": "Ti in place of Mo, with one Mo vacancy", "activation_energy_eV": {"r²SCAN": 4.56, "PBEsol": 4.38, "RPBE": 4.09}}, "along [001]": {"carried_in_r²SCAN_by": "Ti as an interstitial, or on a site beside an interstitial Mo atom", "activation_energy_eV": {"r²SCAN": 2.47, "PBEsol": 2.52, "RPBE": 2.33}}, "along [1-20]": {"carried_in_r²SCAN_by": "Ti in place of Mo, with one Mo vacancy", "activation_energy_eV": {"r²SCAN": 3.54, "PBEsol": 3.6, "RPBE": 3.27}}, "segregation_energy_eV_negative_if_bound": {"r²SCAN": 0.05, "PBEsol": 0.06, "RPBE": 0.05}, "easiest_top_over_the_lowest_state_in_the_perfect_crystal_eV": {"r²SCAN": 2.52, "PBEsol": 2.58, "RPBE": 2.38}, "easiest_direction_less_the_perfect_crystal_eV": {"r²SCAN": -2.09, "PBEsol": -1.86, "RPBE": -1.76}, "agreement": "The methods agree on the sign. In r²SCAN, PBEsol and RPBE the activation energy is lower along the boundary. They span 0.33 eV, or 16% of the largest.", "with_the_segregation_energy_counted": {"about": "That difference plus the segregation energy is the change in the activation energy of the flux of Ti, while it's dilute and in equilibrium with the perfect crystal. A strongly bound one soon fills its sites, and then gains less.", "easiest_direction_less_the_perfect_crystal_eV": {"r²SCAN": -2.04, "PBEsol": -1.8, "RPBE": -1.71}, "agreement": "The methods agree on the sign. In r²SCAN, PBEsol and RPBE that flux has a lower activation energy along the boundary. They span 0.33 eV, or 16% of the largest."}, "log10_rates": {"about": "The common logarithm of (kT/h) exp(−E/kT), per second, with that activation energy as E. The prefactor is assumed, and entropies and correlation are left out, so it may be off by a few powers of ten.", "at_100_C": {"easiest direction": {"r²SCAN": -20.5, "PBEsol": -21.1, "RPBE": -18.6, "spread": 2.5}, "perfect crystal": {"r²SCAN": -48.7, "PBEsol": -46.3, "RPBE": -42.3, "spread": 6.4}}, "at_400_C": {"easiest direction": {"r²SCAN": -5.3, "PBEsol": -5.7, "RPBE": -4.3, "spread": 1.4}, "perfect crystal": {"r²SCAN": -21.0, "PBEsol": -19.6, "RPBE": -17.5, "spread": 3.5}}}}, "structures": {"of": "Ti as an interstitial, or on a site beside an interstitial Mo atom, at the boundary, relaxed in r²SCAN", "cell_A": [[12.6031, 0.0, 0.0], [0.0, 7.0453, 0.0], [0.0, 0.0, 26.1918]], "boundary_at_z_A": 13.1, "symbols": "Mo Mo Mo Mo Mo Mo Mo Mo Mo Mo Mo Mo Mo Mo Mo Mo Mo Mo Mo Mo Mo Mo Mo Mo Mo Mo Mo Mo Mo Mo Mo Mo Mo Mo Mo Mo Mo Mo Mo Mo Mo Mo Mo Mo Mo Mo Mo Mo Mo Mo Mo Mo Mo Mo Mo Mo Mo Mo Mo Mo Mo Mo Mo Mo Mo Mo Mo Mo Mo Mo Mo Mo Mo Mo Mo Mo Mo Mo Mo Mo Mo Mo Mo Mo Mo Mo Mo Mo Mo Mo Mo Mo Mo Mo Mo Mo Mo Mo Mo Mo Mo Mo Mo Mo Mo Mo Mo Mo Mo Mo Mo Mo Mo Mo Mo Mo Mo Mo Mo Mo Mo Mo Mo Mo Mo Mo Mo Mo Mo Mo Mo Mo Mo Mo Mo Mo Mo Mo Mo Mo Mo Mo Mo Mo Mo Mo Ti", "lowest_form_A": [[9.45, 1.68, 0.0], [4.4, 1.76, 0.13], [6.96, 1.77, 0.29], [11.81, 4.15, 1.01], [2.4, 4.18, 1.03], [8.64, 4.18, 1.04], [5.54, 4.22, 1.05], [0.78, 6.44, 1.41], [10.29, 6.4, 1.43], [3.93, 6.38, 1.48], [7.13, 6.35, 1.51], [11.78, 6.35, 24.68], [2.38, 6.38, 24.72], [8.61, 6.4, 24.76], [5.52, 6.44, 24.79], [0.76, 4.22, 25.15], [10.26, 4.18, 25.15], [3.9, 4.18, 25.16], [7.09, 4.15, 25.18], [11.94, 1.77, 25.9], [1.9, 1.76, 26.06], [11.82, 1.41, 2.26], [2.44, 1.4, 2.35], [8.67, 1.38, 2.44], [5.54, 1.38, 2.47], [0.82, 3.5, 2.99], [10.24, 3.51, 3.02], [3.99, 3.52, 3.05], [7.1, 3.52, 3.08], [11.84, 5.65, 3.63], [2.4, 5.65, 3.66], [8.69, 5.64, 3.71], [5.54, 5.64, 3.73], [0.81, 0.67, 4.36], [10.27, 0.67, 4.4], [3.97, 0.68, 4.41], [7.12, 0.68, 4.46], [11.83, 2.81, 5.07], [2.4, 2.81, 5.08], [8.69, 2.81, 5.16], [5.55, 2.82, 5.17], [0.82, 4.9, 5.74], [10.26, 4.92, 5.79], [3.98, 4.92, 5.81], [7.12, 4.92, 5.85], [11.84, 7.02, 6.44], [2.4, -0.03, 6.46], [8.69, 7.02, 6.55], [5.56, -0.02, 6.56], [0.82, 2.07, 7.14], [10.25, 2.09, 7.2], [4.0, 2.09, 7.21], [7.13, 2.09, 7.28], [11.84, 4.19, 7.84], [2.4, 4.18, 7.85], [8.7, 4.2, 7.94], [5.57, 4.19, 7.96], [0.82, 6.26, 8.46], [10.26, 6.32, 8.62], [4.0, 6.31, 8.62], [7.13, 6.33, 8.68], [11.81, 1.38, 9.21], [2.47, 1.37, 9.21], [8.68, 1.38, 9.38], [5.55, 1.35, 9.42], [0.81, 3.47, 9.88], [10.29, 3.47, 10.02], [3.96, 3.47, 10.02], [7.13, 3.51, 10.06], [11.84, 5.6, 10.56], [2.44, 5.55, 10.56], [8.74, 5.62, 10.74], [5.53, 5.6, 10.81], [0.57, 0.34, 13.23], [0.89, 7.68, 10.97], [3.99, 0.61, 11.65], [7.11, 0.62, 11.68], [11.84, 2.75, 12.06], [2.36, 2.71, 12.05], [8.69, 2.92, 12.08], [5.5, 2.9, 12.08], [0.74, 4.86, 12.53], [10.8, 5.28, 13.07], [3.17, 5.38, 13.11], [8.27, 5.36, 13.26], [5.66, 5.34, 13.39], [0.77, 2.92, 14.24], [10.16, 2.95, 14.16], [3.96, 2.94, 14.16], [7.06, 2.9, 14.15], [11.5, 0.76, 14.88], [2.52, 0.75, 14.84], [8.57, 0.72, 14.61], [5.5, 0.74, 14.61], [0.74, 5.65, 15.36], [10.1, 5.67, 15.55], [3.95, 5.69, 15.59], [7.04, 5.7, 15.62], [11.76, 3.6, 16.21], [2.35, 3.6, 16.21], [8.59, 3.56, 16.21], [5.49, 3.57, 16.22], [0.75, 1.42, 16.86], [10.15, 1.46, 16.92], [3.93, 1.46, 16.9], [7.04, 1.45, 16.88], [11.78, 6.39, 17.58], [2.32, 6.39, 17.59], [8.61, 6.39, 17.6], [5.48, 6.39, 17.61], [0.75, 4.27, 18.25], [10.19, 4.27, 18.3], [3.91, 4.27, 18.32], [7.05, 4.25, 18.34], [11.78, 2.15, 18.97], [2.33, 2.15, 18.97], [8.62, 2.15, 19.0], [5.48, 2.14, 19.0], [0.76, 0.03, 19.65], [10.2, 7.08, 19.69], [3.9, 0.04, 19.7], [7.05, 7.08, 19.72], [11.78, 4.97, 20.38], [2.33, 4.97, 20.39], [8.63, 4.96, 20.41], [5.48, 4.96, 20.42], [0.76, 2.86, 21.03], [10.2, 2.86, 21.06], [3.91, 2.86, 21.08], [7.05, 2.86, 21.12], [11.78, 0.72, 21.76], [2.34, 0.72, 21.77], [8.62, 0.71, 21.8], [5.48, 0.72, 21.82], [0.76, 5.67, 22.48], [10.21, 5.68, 22.5], [3.91, 5.68, 22.52], [7.06, 5.69, 22.56], [11.81, 3.54, 23.12], [2.32, 3.55, 23.14], [8.66, 3.54, 23.17], [5.48, 3.54, 23.18], [0.76, 1.39, 23.73], [10.24, 1.4, 23.76], [3.86, 1.42, 23.83], [7.07, 1.43, 23.93], [10.28, 0.64, 11.7]], "top_of_the_easiest_route_A": [[9.45, 1.68, 0.0], [4.4, 1.76, 0.13], [6.96, 1.77, 0.29], [11.81, 4.15, 1.01], [2.4, 4.18, 1.03], [8.64, 4.18, 1.04], [5.54, 4.22, 1.05], [0.78, 6.44, 1.41], [10.29, 6.4, 1.43], [3.93, 6.38, 1.48], [7.13, 6.35, 1.51], [11.78, 6.35, 24.68], [2.38, 6.38, 24.72], [8.61, 6.4, 24.76], [5.52, 6.44, 24.79], [0.76, 4.22, 25.15], [10.26, 4.18, 25.15], [3.9, 4.18, 25.16], [7.09, 4.15, 25.18], [11.94, 1.77, 25.9], [1.9, 1.76, 26.06], [11.82, 1.42, 2.27], [2.43, 1.41, 2.35], [8.68, 1.39, 2.44], [5.54, 1.38, 2.46], [0.82, 3.52, 3.01], [10.25, 3.53, 3.04], [3.98, 3.53, 3.04], [7.11, 3.52, 3.07], [11.84, 5.67, 3.66], [2.38, 5.66, 3.67], [8.7, 5.66, 3.71], [5.54, 5.66, 3.71], [0.81, 0.7, 4.38], [10.28, 0.69, 4.41], [3.96, 0.69, 4.41], [7.13, 0.69, 4.44], [11.84, 2.83, 5.1], [2.38, 2.84, 5.1], [8.7, 2.83, 5.15], [5.55, 2.84, 5.14], [0.81, 4.93, 5.78], [10.28, 4.94, 5.81], [3.97, 4.94, 5.79], [7.14, 4.94, 5.82], [11.85, 7.04, 6.51], [2.38, 0.0, 6.48], [8.72, 7.05, 6.54], [5.55, 0.0, 6.51], [0.81, 2.11, 7.2], [10.28, 2.11, 7.24], [3.97, 2.11, 7.19], [7.14, 2.12, 7.23], [11.85, 4.21, 7.91], [2.39, 4.23, 7.87], [8.72, 4.22, 7.93], [5.56, 4.22, 7.88], [0.82, 6.34, 8.59], [10.28, 6.34, 8.65], [3.97, 6.35, 8.56], [7.16, 6.36, 8.63], [11.84, 1.38, 9.35], [2.39, 1.4, 9.25], [8.72, 1.39, 9.39], [5.57, 1.41, 9.3], [0.84, 3.53, 9.99], [10.27, 3.51, 10.03], [3.98, 3.54, 9.93], [7.12, 3.52, 10.01], [11.88, 5.61, 10.73], [2.43, 5.67, 10.61], [8.68, 5.64, 10.75], [5.58, 5.66, 10.57], [0.74, 0.68, 11.4], [10.26, 0.6, 11.66], [4.1, 0.75, 11.32], [7.18, 0.68, 11.64], [2.45, 2.79, 11.92], [8.65, 2.92, 12.07], [5.53, 2.87, 12.02], [1.41, 4.88, 13.04], [11.53, 5.31, 13.28], [4.08, 5.1, 12.68], [8.99, 5.32, 13.32], [6.56, 5.37, 12.99], [0.71, 2.73, 14.13], [10.23, 2.84, 14.14], [3.87, 2.79, 14.12], [7.09, 2.89, 14.13], [11.78, 0.66, 14.62], [2.27, 0.79, 15.25], [8.59, 0.71, 14.59], [5.38, 0.61, 14.53], [0.7, 5.65, 15.51], [10.2, 5.67, 15.6], [3.88, 5.6, 15.35], [7.07, 5.65, 15.51], [11.76, 3.53, 16.18], [2.31, 3.6, 16.2], [8.64, 3.54, 16.17], [5.47, 3.52, 16.14], [0.67, 1.44, 16.98], [10.19, 1.41, 16.84], [3.97, 1.42, 16.94], [7.05, 1.4, 16.82], [11.77, 6.36, 17.58], [2.34, 6.32, 17.67], [8.61, 6.36, 17.56], [5.47, 6.35, 17.55], [0.74, 4.25, 18.29], [10.19, 4.23, 18.29], [3.91, 4.24, 18.26], [7.05, 4.23, 18.27], [11.75, 2.13, 19.0], [2.34, 2.14, 19.01], [8.62, 2.12, 18.96], [5.5, 2.13, 18.98], [0.76, 0.01, 19.7], [10.18, 7.06, 19.67], [3.92, 0.0, 19.69], [7.04, 7.06, 19.68], [11.78, 4.96, 20.38], [2.34, 4.95, 20.41], [8.62, 4.94, 20.38], [5.49, 4.95, 20.39], [0.75, 2.85, 21.05], [10.2, 2.84, 21.06], [3.92, 2.84, 21.07], [7.06, 2.84, 21.08], [11.78, 0.7, 21.77], [2.35, 0.7, 21.78], [8.62, 0.7, 21.78], [5.49, 0.7, 21.8], [0.76, 5.66, 22.49], [10.2, 5.66, 22.49], [3.92, 5.67, 22.51], [7.06, 5.67, 22.53], [11.8, 3.53, 23.12], [2.32, 3.53, 23.15], [8.65, 3.53, 23.16], [5.48, 3.53, 23.17], [0.76, 1.39, 23.73], [10.23, 1.4, 23.75], [3.87, 1.41, 23.84], [7.07, 1.42, 23.92], [11.82, 2.85, 12.04], [15.17, 0.18, 13.18]]}, "notes_on_the_results": {"doubts": ["For Ti in place of Mo, with one Mo vacancy, at the boundary: its highest hop along [001] moves 6 atoms at once, by 9.4 Å in all, in a cell only 7.0 Å wide, so its barrier may depend on that width.", "For Ti as an interstitial, or on a site beside an interstitial Mo atom, at the boundary: its highest hop along [1-20] moves 3 atoms at once, by 8.0 Å in all, in a cell only 7.0 Å wide, so its barrier may depend on that width."]}, "run_times": ["search for forms and paths on the learned potential PET-MAD, 25 runs (127 to 147 atoms): 2 to 3,904 s each on 8 vCPUs (AMD EPYC, Intel Xeon).", "search for forms and paths on the learned potential PET-MAD, 2 runs (145 to 147 atoms): 4,576 to 6,094 s each on 16 vCPUs (AMD EPYC, Intel Xeon).", "r²SCAN relaxations of forms, paths and saddles in the DFT code, 108 runs (127 to 147 atoms): 226 to 26,059 s each on 8 vCPUs (AMD EPYC, AMD EPYC 9755, Intel Xeon, Intel Xeon 6975P-C).", "r²SCAN single point, with a search for lower electronic states, in the DFT code, 26 runs (127 to 147 atoms): 36 to 67 s each on one H100.", "PBEsol stresses of the perfect crystal, for its lattice, in the DFT code (1 atoms): 5 s on 16 vCPUs (AMD EPYC).", "PBEsol single point, with a search for lower electronic states, in the DFT code, 13 runs (145 to 147 atoms): 24 to 35 s each on one H100.", "RPBE stresses of the perfect crystal, for its lattice, in the DFT code (1 atoms): 4 s on 16 vCPUs (AMD EPYC).", "RPBE single point, with a search for lower electronic states, in the DFT code, 13 runs (145 to 147 atoms): 22 to 35 s each on one H100.", "r²SCAN relaxations of forms, paths and saddles in the DFT code, in which at least one calculation stopped for want of memory: 3,489 s on 8 vCPUs (AMD EPYC 9755).", "r²SCAN relaxations of forms, paths and saddles in the DFT code (147 atoms): 2,908 s on 16 vCPUs (Intel Xeon).", "r²SCAN single point, with a search for lower electronic states, in the DFT code, 7 runs (127 to 146 atoms): 33 to 46 s each on one H200.", "PBEsol single point, with a search for lower electronic states, in the DFT code (128 atoms): 35 s on one H200.", "RPBE single point, with a search for lower electronic states, in the DFT code (128 atoms): 23 s on one H200.", "PBEsol single point, with a search for lower electronic states, in the DFT code, 4 runs (127 to 128 atoms): 105 to 200 s each on 16 vCPUs (AMD EPYC).", "RPBE single point, with a search for lower electronic states, in the DFT code, 4 runs (127 to 128 atoms): 136 to 144 s each on 16 vCPUs (AMD EPYC).", "r²SCAN single point, with a search for lower electronic states, in the DFT code (128 atoms): 265 s on 16 vCPUs (AMD EPYC)."]}